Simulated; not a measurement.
{"material": "amorphous Al₀.₇Ti₀.₃O₁.₆₅ on AlGaAs₂", "family": "amorphous insulators on silicon, germanium and other cubic channels", "design": {"channel": "AlGaAs2", "host": "Al", "guest": "Ti", "share": 0.3, "nitrogen": 0}, "what": "one periodic stack of amorphous Al₀.₇Ti₀.₃O₁.₆₅ and AlGaAs₂(001), with two interfaces", "formula": "Al64Ga24Ti17As40O106", "method": "A stack is periodic, with two abrupt interfaces on AlGaAs₂(001), and has no native oxide, interlayer, hydrogen or fixed charge. Both of the channel's faces end in Al and Ga. The insulator has just enough extra anions to take the electrons of the faces' cut bonds. The channel is an unstrained, ordered cell of eight atoms, and not a random alloy. The insulator was melted and quenched between the faces by the learned potential PET-MAD, with every mass set to 25 u, under restraints that keep the channel whole, its back bonds free of anions, the anions apart and the film unpolarised. Then r²SCAN relaxed it for up to about eight steps at one k-point, with the channel's inner planes held, and lined up the two sides by the potentials at their atoms. The insulator's edges are medians over 6 cells of the glass alone, which PET-MAD quenched and r²SCAN relaxed. They are from PBE0 with 1/ε∞ of exact exchange, in one snapshot of PET-MAD's zero-point and 300 K vibrations. The channel's edges are HSE06's at r²SCAN's lattice, with the valence edge raised as spin–orbit coupling raises r²SCAN's. The code is our DFT code, but for the channel's lattice and spin–orbit shift and the glass's ε∞, which are VASP's.", "check_against_measurements": {"summary": "This method failed its check, against internal photoemission from one group on 12 channels and photoemission from seven groups on silicon. Between channels, a change in the insulator's conduction edge over the channel's valence edge was 0.68 eV off (root mean square), where 0.5 was allowed and predicting no change gives 0.70. A change of insulator was 0.69 eV off for electrons, against 0.64, and 0.87 for holes, against 0.92. Without silica, both were about twice as far off as predicting no change. Against internal photoemission, the conduction edges of insulators other than silica lay 0.5 eV too low on silicon, on average, and 0.5 eV too high on germanium. Barriers for holes were 0.7 eV too high on average, and Al₂O₃'s and HfO₂'s on silicon 0.9 to 2.3 eV too high. Nine of the alloy channels weren't compared, SiGe among them. The channel's gap, which the barrier for electrons subtracts, is unchecked, as are the density, the permittivity and the bonds.", "properties": {}}, "caveats": ["The potential feels no long-range field, and it sets where the ions near the interface end up, and so the interface's dipole. Melting eight pairs again in r²SCAN moved their mean barriers by up to 0.7 eV, and the standard errors leave that out.", "A stack has a gap if r²SCAN gives it over 0.3 eV at its one k-point. The others are averaged in, and the mean is unsound if they are the majority.", "By our own rule, a cell is partly crystallised if its cations' strongest Bragg peak is over half a perfect crystal's. Glassy ones have 0.15 to 0.4 of it, and some lie between.", "The hybrid's gaps of these glasses can miss those of real films by about 2 eV either way. Silica's is 9.9 eV against a measured 8.9 (Afanas'ev and Stesmans, 2000)."], "this_stack": {"electron_barrier_ev": 0.873, "hole_barrier_ev": 3.454, "r2scan_gap_at_one_k_point_ev": 1.185}, "mean_of_all_stacks": {"electron_barrier_ev": 0.657, "hole_barrier_ev": 3.669, "percent_with_a_gap": 100.0}, "partly_crystallised": false, "strongest_bragg_peak_of_the_cations": 0.208, "mean_atom_of_the_channel_faces": {"bonds_to_insulator_anions": 2.062, "bonds_to_insulator_cations": 0.375, "bonds_along_the_face": 0.0, "share_with_under_four_bonds": 0.125}, "largest_force_left_ev_angstrom": 0.286, "quench_ps": 13.8, "structure_from_learned_potential": {"lattice_angstrom": [[11.347, 0.0, 0.0], [0.0, 11.347, 0.0], [0.0, 0.0, 31.647]], "sites_fractional": [["Al", 0.0215, 0.0337, 0.4648], ["Ga", 0.2298, 0.236, 0.4323], ["Al", 0.0176, 0.5195, 0.4614], ["Ga", 0.2507, 0.746, 0.437], ["Al", 0.4626, 0.9597, 0.4678], ["Ga", 0.7469, 0.2461, 0.4314], ["Al", 0.5231, 0.4712, 0.47], ["Ga", 0.7472, 0.7511, 0.4428], ["As", 0.11, 0.3872, 0.3995], ["As", 0.3814, 0.1113, 0.4032], ["As", 0.1111, 0.8855, 0.4075], ["As", 0.3886, 0.6103, 0.4047], ["As", 0.6173, 0.3889, 0.401], ["As", 0.8898, 0.1144, 0.4036], ["As", 0.6122, 0.8859, 0.4097], ["As", 0.8844, 0.6235, 0.4062], ["Al", 0.999, 0.2492, 0.3571], ["Ga", 0.2473, 0.9981, 0.3593], ["Al", 0.0005, 0.7548, 0.3598], ["Ga", 0.2527, 0.5013, 0.3583], ["Al", 0.4961, 0.2489, 0.359], ["Ga", 0.7497, 0.999, 0.36], ["Al", 0.4985, 0.7485, 0.3602], ["Ga", 0.7526, 0.5033, 0.3582], ["As", 0.1246, 0.125, 0.3137], ["As", 0.3754, 0.375, 0.3137], ["As", 0.1246, 0.625, 0.3137], ["As", 0.3754, 0.875, 0.3137], ["As", 0.6246, 0.125, 0.3137], ["As", 0.8754, 0.375, 0.3137], ["As", 0.6246, 0.625, 0.3137], ["As", 0.8754, 0.875, 0.3137], ["Al", 0.0, 0.0, 0.2689], ["Ga", 0.25, 0.25, 0.2689], ["Al", 0.0, 0.5, 0.2689], ["Ga", 0.25, 0.75, 0.2689], ["Al", 0.5, 0.0, 0.2689], ["Ga", 0.75, 0.25, 0.2689], ["Al", 0.5, 0.5, 0.2689], ["Ga", 0.75, 0.75, 0.2689], ["As", 0.1246, 0.375, 0.2241], ["As", 0.3754, 0.125, 0.2241], ["As", 0.1246, 0.875, 0.2241], ["As", 0.3754, 0.625, 0.2241], ["As", 0.6246, 0.375, 0.2241], ["As", 0.8754, 0.125, 0.2241], ["As", 0.6246, 0.875, 0.2241], ["As", 0.8754, 0.625, 0.2241], ["Al", 0.0, 0.25, 0.1793], ["Ga", 0.25, 0.0, 0.1793], ["Al", 0.0, 0.75, 0.1793], ["Ga", 0.25, 0.5, 0.1793], ["Al", 0.5, 0.25, 0.1793], ["Ga", 0.75, 0.0, 0.1793], ["Al", 0.5, 0.75, 0.1793], ["Ga", 0.75, 0.5, 0.1793], ["As", 0.1246, 0.125, 0.1345], ["As", 0.3754, 0.375, 0.1345], ["As", 0.1246, 0.625, 0.1345], ["As", 0.3754, 0.875, 0.1345], ["As", 0.6246, 0.125, 0.1345], ["As", 0.8754, 0.375, 0.1345], ["As", 0.6246, 0.625, 0.1345], ["As", 0.8754, 0.875, 0.1345], ["Al", 0.9979, 0.0051, 0.0884], ["Ga", 0.2468, 0.2485, 0.0891], ["Al", 0.0057, 0.4982, 0.0913], ["Ga", 0.2454, 0.749, 0.0864], ["Al", 0.4977, 0.0039, 0.0883], ["Ga", 0.7515, 0.2437, 0.0881], ["Al", 0.4916, 0.51, 0.0906], ["Ga", 0.7468, 0.7543, 0.0897], ["As", 0.1222, 0.3737, 0.0455], ["As", 0.3702, 0.1272, 0.0422], ["As", 0.1112, 0.8757, 0.0426], ["As", 0.3736, 0.6252, 0.04], ["As", 0.6195, 0.3837, 0.0504], ["As", 0.8771, 0.1222, 0.0395], ["As", 0.6213, 0.8764, 0.0438], ["As", 0.8848, 0.6307, 0.0495], ["Al", 0.9731, 0.2856, 0.9975], ["Ga", 0.2644, 0.9718, 0.9994], ["Al", 0.966, 0.7616, 0.9953], ["Ga", 0.2581, 0.4771, 0.998], ["Al", 0.4734, 0.2905, 0.0062], ["Ga", 0.7561, 0.9785, 0.9946], ["Al", 0.4812, 0.7755, 0.9961], ["Ga", 0.7625, 0.4989, 0.0113], ["O", 0.5503, 0.254, 0.9609], ["Ti", 0.9845, 0.1929, 0.6001], ["Ti", 0.4922, 0.071, 0.8451], ["Al", 0.8159, 0.4258, 0.9319], ["Al", 0.6204, 0.5625, 0.5991], ["O", 0.2781, 0.3238, 0.7442], ["O", 0.5108, 0.881, 0.516], ["O", 0.0297, 0.9317, 0.6905], ["O", 0.9847, 0.4552, 0.5807], ["Al", 0.2393, 0.0009, 0.5958], ["O", 0.8208, 0.6204, 0.7665], ["O", 0.6842, 0.4444, 0.8113], ["Ti", 0.2424, 0.4895, 0.4985], ["Al", 0.3475, 0.8516, 0.5268], ["O", 0.4405, 0.0945, 0.4955], ["O", 0.4721, 0.8172, 0.8782], ["Ti", 0.0948, 0.7989, 0.7242], ["O", 0.1893, 0.1026, 0.7416], ["O", 0.4077, 0.5397, 0.5006], ["Al", 0.018, 0.4949, 0.8651], ["O", 0.558, 0.2664, 0.5564], ["O", 0.1697, 0.5256, 0.9525], ["Al", 0.8118, 0.4662, 0.7846], ["O", 0.6489, 0.0321, 0.7579], ["Al", 0.9501, 0.3755, 0.6886], ["Al", 0.4879, 0.6801, 0.9047], ["O", 0.0964, 0.0708, 0.6129], ["Al", 0.2394, 0.0765, 0.8999], ["Ti", 0.4244, 0.2321, 0.5184], ["O", 0.2104, 0.4947, 0.5508], ["Ti", 0.4341, 0.2962, 0.9186], ["Ti", 0.6029, 0.7913, 0.838], ["O", 0.5663, 0.618, 0.6471], ["O", 0.308, 0.6289, 0.7591], ["O", 0.8832, 0.5073, 0.66], ["O", 0.3593, 0.0848, 0.6142], ["Al", 0.5854, 0.2733, 0.612], ["O", 0.5202, 0.156, 0.8957], ["Al", 0.0249, 0.5918, 0.6706], ["Ti", 0.2426, 0.0047, 0.7779], ["O", 0.1628, 0.7093, 0.6878], ["Al", 0.8888, 0.9932, 0.7071], ["O", 0.1262, 0.3013, 0.6128], ["O", 0.4609, 0.0269, 0.6936], ["Al", 0.1227, 0.2656, 0.9076], ["Al", 0.0433, 0.9289, 0.633], ["O", 0.3481, 0.6585, 0.638], ["O", 0.1064, 0.3666, 0.8666], ["O", 0.944, 0.9735, 0.5052], ["O", 0.074, 0.6988, 0.7749], ["Ti", 0.4151, 0.5216, 0.6448], ["Al", 0.3241, 0.8446, 0.8637], ["Al", 0.4008, 0.3022, 0.6954], ["O", 0.338, 0.8569, 0.4696], ["O", 0.803, 0.3543, 0.5523], ["O", 0.0242, 0.2439, 0.7095], ["Al", 0.1594, 0.3308, 0.8152], ["O", 0.1049, 0.6106, 0.6218], ["Ti", 0.4141, 0.275, 0.7899], ["O", 0.7134, 0.0536, 0.9477], ["O", 0.3763, 0.8727, 0.9802], ["O", 0.7671, 0.5765, 0.5781], ["O", 0.2804, 0.2241, 0.9133], ["Al", 0.1356, 0.4649, 0.6008], ["O", 0.1018, 0.1287, 0.879], ["Ti", 0.3846, 0.7697, 0.7567], ["O", 0.1279, 0.148, 0.4725], ["O", 0.689, 0.7607, 0.6932], ["O", 0.4587, 0.3046, 0.6421], ["Al", 0.1528, 0.2525, 0.5153], ["O", 0.8773, 0.0215, 0.8333], ["Ti", 0.7676, 0.9806, 0.7879], ["Al", 0.6348, 0.8149, 0.5402], ["Al", 0.097, 0.8819, 0.9268], ["O", 0.1921, 0.8722, 0.6255], ["O", 0.2724, 0.2285, 0.6734], ["O", 0.8655, 0.366, 0.7442], ["O", 0.7322, 0.7289, 0.5013], ["O", 0.4806, 0.3983, 0.8805], ["O", 0.7434, 0.2331, 0.4863], ["O", 0.206, 0.8148, 0.8966], ["O", 0.5119, 0.3219, 0.4826], ["O", 0.0162, 0.2387, 0.5446], ["O", 0.0773, 0.4628, 0.6933], ["Al", 0.3187, 0.4759, 0.7538], ["O", 0.8596, 0.3852, 0.9856], ["Al", 0.0221, 0.0889, 0.8331], ["O", 0.2816, 0.3204, 0.4842], ["O", 0.2773, 0.2336, 0.554], ["O", 0.5734, 0.6833, 0.5607], ["O", 0.6517, 0.4853, 0.5034], ["O", 0.4384, 0.4365, 0.7942], ["O", 0.7497, 0.8301, 0.8131], ["Al", 0.4883, 0.029, 0.6409], ["O", 0.8235, 0.8115, 0.9763], ["O", 0.0699, 0.7475, 0.9542], ["O", 0.8099, 0.9956, 0.6619], ["Al", 0.5527, 0.4742, 0.8362], ["O", 0.9419, 0.505, 0.8162], ["O", 0.1869, 0.0019, 0.9458], ["O", 0.7433, 0.3032, 0.9131], ["O", 0.3745, 0.3749, 0.9743], ["O", 0.196, 0.4748, 0.795], ["O", 0.0745, 0.395, 0.4951], ["O", 0.3475, 0.6325, 0.9152], ["O", 0.2824, 0.2361, 0.8202], ["O", 0.3255, 0.7206, 0.5522], ["O", 0.7424, 0.5613, 0.9553], ["Ti", 0.809, 0.7342, 0.7236], ["O", 0.963, 0.9196, 0.9051], ["Al", 0.4326, 0.6144, 0.5512], ["O", 0.135, 0.6034, 0.8617], ["O", 0.9017, 0.2921, 0.6385], ["Ti", 0.8348, 0.4384, 0.6091], ["Al", 0.8882, 0.9527, 0.5557], ["Al", 0.7263, 0.7166, 0.9446], ["Al", 0.5086, 0.0742, 0.7407], ["Al", 0.5546, 0.7685, 0.6651], ["O", 0.9603, 0.8702, 0.5936], ["O", 0.4103, 0.0318, 0.7845], ["Al", 0.6589, 0.184, 0.9283], ["O", 0.45, 0.7714, 0.7072], ["O", 0.1531, 0.6054, 0.469], ["O", 0.4767, 0.5009, 0.5862], ["O", 0.3997, 0.4616, 0.702], ["O", 0.4826, 0.2303, 0.7356], ["Ti", 0.1903, 0.6453, 0.9169], ["O", 0.8608, 0.0886, 0.5868], ["O", 0.283, 0.4339, 0.6233], ["O", 0.0469, 0.2592, 0.9525], ["O", 0.6113, 0.9735, 0.8401], ["O", 0.5639, 0.6198, 0.8601], ["Al", 0.1762, 0.2348, 0.7152], ["O", 0.734, 0.7825, 0.8937], ["O", 0.2908, 0.7659, 0.8183], ["O", 0.561, 0.8922, 0.6302], ["O", 0.6148, 0.12, 0.6226], ["O", 0.6718, 0.4039, 0.6189], ["Al", 0.7297, 0.0104, 0.6154], ["O", 0.2397, 0.8669, 0.7444], ["O", 0.2602, 0.9621, 0.5449], ["Al", 0.2, 0.6371, 0.8065], ["O", 0.3356, 0.0037, 0.8652], ["Al", 0.766, 0.5813, 0.5216], ["O", 0.8745, 0.0934, 0.7503], ["Al", 0.2119, 0.7207, 0.6324], ["Al", 0.9426, 0.657, 0.8012], ["Ti", 0.2845, 0.2651, 0.6157], ["O", 0.9425, 0.7459, 0.8453], ["Al", 0.9398, 0.2305, 0.756], ["O", 0.9494, 0.7097, 0.6969], ["Al", 0.6719, 0.3263, 0.521], ["O", 0.9234, 0.4979, 0.9053], ["O", 0.7324, 0.9151, 0.5658], ["Ti", 0.8607, 0.8623, 0.8673], ["O", 0.8534, 0.8794, 0.7452], ["O", 0.8984, 0.5212, 0.5], ["Al", 0.9471, 0.3877, 0.5319], ["O", 0.1198, 0.986, 0.8122], ["O", 0.566, 0.7171, 0.9527], ["O", 0.5333, 0.2064, 0.8172], ["O", 0.5221, 0.7749, 0.791], ["O", 0.0312, 0.2296, 0.8016]]}, "structure_after_r2scan": {"lattice_angstrom": [[11.347, 0.0, 0.0], [0.0, 11.347, 0.0], [0.0, 0.0, 31.647]], "sites_fractional": [["Al", 0.0304, 0.0282, 0.4624], ["Ga", 0.2382, 0.2305, 0.4315], ["Al", 0.0297, 0.5126, 0.4607], ["Ga", 0.2561, 0.7401, 0.4383], ["Al", 0.4732, 0.9467, 0.4693], ["Ga", 0.7526, 0.2427, 0.4311], ["Al", 0.5364, 0.4682, 0.4704], ["Ga", 0.7565, 0.7498, 0.4447], ["As", 0.1163, 0.3823, 0.4001], ["As", 0.387, 0.1052, 0.4035], ["As", 0.1193, 0.881, 0.4081], ["As", 0.3915, 0.607, 0.405], ["As", 0.6228, 0.386, 0.4015], ["As", 0.8945, 0.1125, 0.4033], ["As", 0.6176, 0.8795, 0.4112], ["As", 0.8903, 0.6218, 0.4072], ["Al", 0.9999, 0.2496, 0.3568], ["Ga", 0.2493, 0.9981, 0.3589], ["Al", 0.0023, 0.7552, 0.3598], ["Ga", 0.2536, 0.5017, 0.3579], ["Al", 0.4962, 0.2475, 0.3591], ["Ga", 0.7512, 0.9994, 0.3598], ["Al", 0.4993, 0.7471, 0.3603], ["Ga", 0.7549, 0.5047, 0.3583], ["As", 0.1246, 0.125, 0.3137], ["As", 0.3754, 0.375, 0.3137], ["As", 0.1246, 0.625, 0.3137], ["As", 0.3754, 0.875, 0.3137], ["As", 0.6246, 0.125, 0.3137], ["As", 0.8754, 0.375, 0.3137], ["As", 0.6246, 0.625, 0.3137], ["As", 0.8754, 0.875, 0.3137], ["Al", 0.0, 0.0, 0.2689], ["Ga", 0.25, 0.25, 0.2689], ["Al", 0.0, 0.5, 0.2689], ["Ga", 0.25, 0.75, 0.2689], ["Al", 0.5, 0.0, 0.2689], ["Ga", 0.75, 0.25, 0.2689], ["Al", 0.5, 0.5, 0.2689], ["Ga", 0.75, 0.75, 0.2689], ["As", 0.1246, 0.375, 0.2241], ["As", 0.3754, 0.125, 0.2241], ["As", 0.1246, 0.875, 0.2241], ["As", 0.3754, 0.625, 0.2241], ["As", 0.6246, 0.375, 0.2241], ["As", 0.8754, 0.125, 0.2241], ["As", 0.6246, 0.875, 0.2241], ["As", 0.8754, 0.625, 0.2241], ["Al", 0.0, 0.25, 0.1793], ["Ga", 0.25, 0.0, 0.1793], ["Al", 0.0, 0.75, 0.1793], ["Ga", 0.25, 0.5, 0.1793], ["Al", 0.5, 0.25, 0.1793], ["Ga", 0.75, 0.0, 0.1793], ["Al", 0.5, 0.75, 0.1793], ["Ga", 0.75, 0.5, 0.1793], ["As", 0.1246, 0.125, 0.1345], ["As", 0.3754, 0.375, 0.1345], ["As", 0.1246, 0.625, 0.1345], ["As", 0.3754, 0.875, 0.1345], ["As", 0.6246, 0.125, 0.1345], ["As", 0.8754, 0.375, 0.1345], ["As", 0.6246, 0.625, 0.1345], ["As", 0.8754, 0.875, 0.1345], ["Al", 0.9981, 0.0045, 0.0881], ["Ga", 0.2486, 0.2463, 0.0894], ["Al", 0.007, 0.4959, 0.0908], ["Ga", 0.246, 0.748, 0.0868], ["Al", 0.499, 0.0023, 0.0881], ["Ga", 0.7529, 0.2429, 0.0883], ["Al", 0.4929, 0.5088, 0.0904], ["Ga", 0.748, 0.7527, 0.0901], ["As", 0.1221, 0.3681, 0.0451], ["As", 0.3715, 0.1253, 0.042], ["As", 0.1116, 0.8733, 0.0427], ["As", 0.3724, 0.6232, 0.0399], ["As", 0.6225, 0.3834, 0.0501], ["As", 0.8767, 0.1213, 0.0388], ["As", 0.622, 0.8726, 0.0438], ["As", 0.8851, 0.6289, 0.0494], ["Al", 0.9747, 0.2818, 0.9963], ["Ga", 0.2665, 0.9684, 0.0], ["Al", 0.9651, 0.7588, 0.9956], ["Ga", 0.257, 0.4738, 0.9985], ["Al", 0.475, 0.2897, 0.0071], ["Ga", 0.7554, 0.9763, 0.9949], ["Al", 0.4822, 0.7715, 0.9963], ["Ga", 0.7647, 0.4968, 0.0101], ["O", 0.5519, 0.2542, 0.9618], ["Ti", 0.0062, 0.1873, 0.6002], ["Ti", 0.4884, 0.0674, 0.8489], ["Al", 0.8205, 0.4218, 0.9308], ["Al", 0.6343, 0.5508, 0.5999], ["O", 0.2727, 0.3196, 0.7518], ["O", 0.521, 0.8704, 0.519], ["O", 0.05, 0.9212, 0.688], ["O", 0.0033, 0.4448, 0.5802], ["Al", 0.2583, 0.9969, 0.5972], ["O", 0.831, 0.6188, 0.7625], ["O", 0.6944, 0.443, 0.8096], ["Ti", 0.2561, 0.4807, 0.4976], ["Al", 0.3622, 0.843, 0.5301], ["O", 0.4597, 0.0861, 0.4948], ["O", 0.4699, 0.8008, 0.8808], ["Ti", 0.117, 0.7859, 0.7208], ["O", 0.207, 0.0921, 0.7387], ["O", 0.4213, 0.5398, 0.5017], ["Al", 0.025, 0.4879, 0.8624], ["O", 0.5748, 0.2568, 0.5565], ["O", 0.1653, 0.5185, 0.9532], ["Al", 0.8212, 0.4643, 0.7819], ["O", 0.6639, 0.0371, 0.7646], ["Al", 0.9694, 0.3735, 0.6858], ["Al", 0.4886, 0.6645, 0.9066], ["O", 0.1144, 0.0617, 0.6134], ["Al", 0.2409, 0.0741, 0.9016], ["Ti", 0.4398, 0.223, 0.5183], ["O", 0.2316, 0.4844, 0.5506], ["Ti", 0.4345, 0.296, 0.9198], ["Ti", 0.6079, 0.7908, 0.8434], ["O", 0.5813, 0.6005, 0.6494], ["O", 0.3218, 0.6239, 0.7601], ["O", 0.9018, 0.5033, 0.657], ["O", 0.3756, 0.0814, 0.6171], ["Al", 0.604, 0.262, 0.6114], ["O", 0.5185, 0.1554, 0.8977], ["Al", 0.0532, 0.5931, 0.6659], ["Ti", 0.2548, 0.9929, 0.7759], ["O", 0.1782, 0.6934, 0.6856], ["Al", 0.9119, 0.9849, 0.7044], ["O", 0.1457, 0.2914, 0.6126], ["O", 0.4953, 0.0251, 0.6949], ["Al", 0.1246, 0.2635, 0.9061], ["Al", 0.0636, 0.9156, 0.631], ["O", 0.364, 0.6512, 0.6417], ["O", 0.1152, 0.3608, 0.8635], ["O", 0.9549, 0.9639, 0.5029], ["O", 0.086, 0.6934, 0.7728], ["Ti", 0.4291, 0.5142, 0.6476], ["Al", 0.3266, 0.8385, 0.8655], ["Al", 0.4257, 0.2924, 0.695], ["O", 0.3483, 0.842, 0.4734], ["O", 0.8192, 0.3473, 0.5515], ["O", 0.0423, 0.2437, 0.7082], ["Al", 0.1772, 0.3257, 0.8123], ["O", 0.1297, 0.6086, 0.6154], ["Ti", 0.4258, 0.2725, 0.7934], ["O", 0.7121, 0.0513, 0.948], ["O", 0.3784, 0.87, 0.9805], ["O", 0.7799, 0.5686, 0.578], ["O", 0.2813, 0.2219, 0.9147], ["Al", 0.1537, 0.4556, 0.6009], ["O", 0.1068, 0.1248, 0.8783], ["Ti", 0.4013, 0.7625, 0.759], ["O", 0.1382, 0.1413, 0.4721], ["O", 0.708, 0.7583, 0.6847], ["O", 0.4806, 0.2955, 0.6425], ["Al", 0.1689, 0.2436, 0.5147], ["O", 0.8919, 0.0196, 0.831], ["Ti", 0.7929, 0.9754, 0.784], ["Al", 0.6475, 0.8077, 0.5434], ["Al", 0.1, 0.8751, 0.9274], ["O", 0.2123, 0.8622, 0.623], ["O", 0.2918, 0.2307, 0.6756], ["O", 0.8803, 0.3641, 0.7418], ["O", 0.7439, 0.7244, 0.5037], ["O", 0.4872, 0.3923, 0.8803], ["O", 0.7545, 0.2269, 0.486], ["O", 0.2092, 0.8058, 0.8981], ["O", 0.5243, 0.3196, 0.4844], ["O", 0.0341, 0.2314, 0.5446], ["O", 0.0997, 0.4567, 0.6844], ["Al", 0.3283, 0.4704, 0.7561], ["O", 0.8622, 0.383, 0.9849], ["Al", 0.0359, 0.0867, 0.831], ["O", 0.2958, 0.3126, 0.4839], ["O", 0.294, 0.2241, 0.5542], ["O", 0.5837, 0.676, 0.5633], ["O", 0.6654, 0.4802, 0.5041], ["O", 0.4502, 0.4341, 0.7956], ["O", 0.7507, 0.8431, 0.8143], ["Al", 0.5057, 0.0162, 0.6416], ["O", 0.8235, 0.809, 0.976], ["O", 0.0693, 0.742, 0.9549], ["O", 0.8321, 0.9941, 0.6597], ["Al", 0.5651, 0.4703, 0.8371], ["O", 0.9498, 0.5039, 0.8135], ["O", 0.1875, 0.9965, 0.9463], ["O", 0.744, 0.3004, 0.9127], ["O", 0.376, 0.374, 0.9751], ["O", 0.2075, 0.4767, 0.7971], ["O", 0.0905, 0.3884, 0.4953], ["O", 0.3475, 0.6176, 0.9165], ["O", 0.2979, 0.2301, 0.8246], ["O", 0.3332, 0.7143, 0.5615], ["O", 0.7491, 0.5589, 0.9536], ["Ti", 0.8237, 0.7266, 0.7171], ["O", 0.9679, 0.9145, 0.9041], ["Al", 0.4454, 0.6045, 0.5533], ["O", 0.1373, 0.6014, 0.8613], ["O", 0.9186, 0.2845, 0.6375], ["Ti", 0.8517, 0.4311, 0.6078], ["Al", 0.9053, 0.9438, 0.5537], ["Al", 0.7281, 0.7138, 0.9442], ["Al", 0.5236, 0.0693, 0.7446], ["Al", 0.5613, 0.7544, 0.6644], ["O", 0.9798, 0.8616, 0.591], ["O", 0.4201, 0.0185, 0.7854], ["Al", 0.659, 0.183, 0.929], ["O", 0.4744, 0.758, 0.7109], ["O", 0.1647, 0.5985, 0.4704], ["O", 0.4897, 0.4916, 0.5877], ["O", 0.4098, 0.448, 0.7044], ["O", 0.4887, 0.2238, 0.7388], ["Ti", 0.1905, 0.6373, 0.9175], ["O", 0.8827, 0.0832, 0.5837], ["O", 0.3017, 0.4246, 0.6232], ["O", 0.0458, 0.2565, 0.9505], ["O", 0.5964, 0.9618, 0.8501], ["O", 0.5733, 0.6108, 0.8634], ["Al", 0.1922, 0.2297, 0.7165], ["O", 0.7386, 0.7784, 0.8927], ["O", 0.2953, 0.7666, 0.8184], ["O", 0.5417, 0.8704, 0.6283], ["O", 0.6327, 0.1073, 0.6215], ["O", 0.6897, 0.3929, 0.6185], ["Al", 0.7598, 0.0167, 0.6127], ["O", 0.2571, 0.8572, 0.7418], ["O", 0.2795, 0.9578, 0.5464], ["Al", 0.2088, 0.6363, 0.8069], ["O", 0.3371, 0.997, 0.868], ["Al", 0.7812, 0.5754, 0.5214], ["O", 0.8964, 0.0872, 0.7464], ["Al", 0.2473, 0.7132, 0.6134], ["Al", 0.9524, 0.6547, 0.7979], ["Ti", 0.3046, 0.2576, 0.6167], ["O", 0.9457, 0.7474, 0.8409], ["Al", 0.9543, 0.2279, 0.7535], ["O", 0.9648, 0.7035, 0.6918], ["Al", 0.6848, 0.3208, 0.5206], ["O", 0.9291, 0.4859, 0.9023], ["O", 0.748, 0.9097, 0.5673], ["Ti", 0.8666, 0.8609, 0.8656], ["O", 0.8649, 0.8713, 0.7412], ["O", 0.9129, 0.5135, 0.5], ["Al", 0.963, 0.3798, 0.5311], ["O", 0.1318, 0.9815, 0.8104], ["O", 0.5684, 0.7105, 0.9535], ["O", 0.5422, 0.1973, 0.8184], ["O", 0.531, 0.7661, 0.7953], ["O", 0.0468, 0.2244, 0.7989]]}, "definitions": "The barrier for holes is the channel's valence edge less the insulator's, and that for electrons is the insulator's conduction edge less the channel's. By our own rule, the glass's valence edge passes over one filled level for every 20 anions, which in oxides usually puts it 0.2 to 0.7 eV under the highest, and with nitrogen can put it further. Its conduction edge passes over up to as many empty levels that are spread over fewer than ten atoms.", "run_times": ["r²SCAN and HSE06 on the channel's crystal in our DFT code (8 atoms): 41 s on 16 vCPUs (AMD EPYC).", "melt, quench and vibrations of the glass with PET-MAD, 6 runs (114 atoms): 2,612 to 3,048 s each on 4 vCPUs (AMD EPYC).", "r²SCAN relaxation of the glass in our DFT code, 6 runs (114 atoms): 104 to 600 s each on 16 vCPUs (AMD EPYC, Intel Xeon).", "levels of the glass in our DFT code, once with HSE06 and twice with dielectric-dependent PBE0, 6 runs (114 atoms): 201 to 953 s each on 16 vCPUs (AMD EPYC).", "melt and quench of the insulator on the channel with PET-MAD, 10 runs (251 atoms): 577 to 1,556 s each on 16 vCPUs (AMD EPYC, Intel Xeon).", "r²SCAN relaxation of the stack in our DFT code, 10 runs (251 atoms): 213 to 813 s each on 16 vCPUs (AMD EPYC, Intel Xeon)."]}